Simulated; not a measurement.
{"formula": "Rb2CuCr4O14·2H2O", "space_group": "P-1", "property": "lattice thermal conductivity", "of": {"temperature_K": 300}, "method": {"name": "the phonons' Boltzmann equation with three-phonon, four-phonon and isotope scattering but none by spins, and wave-like tunnelling between branches, on forces from r²SCAN", "program": "The DFT code, phono3py 4.13 and FourPhonon 1.3, with our own scripts for the force constants", "known_error": "In our tests near 300 K, some in PBEsol, crystals that were too anharmonic for this method or had imaginary modes came out at 0.3 to 4 times the measured value."}, "notes": ["The forces are those of the ferromagnetic state that was calculated, at 0 K. Heat that the spins carry is left out, and so is their scattering of phonons. That scattering would lower the lattice's part, above all where the spins are disordered. In our test at 300 K, MnF₂, MnO and MnTe, and NiO and Fe₂O₃ with a U, came out at 0.7 to 1.4 times their measured conductivities, but Cr₂O₃ at 3.4 times.", "An element's sites are numbered in the order in which the structure lists them.", "Wavevectors q are in the reciprocal axes of the conventional cell.", "The remaining notes are on the crystal's structure and ground state.", "r²SCAN can choose the wrong magnetic order, or give one to a crystal that really has none."], "caution": "Some of these results are doubtful; see the notes after them.", "values": {"conductivity_W_per_m_K": null}, "structure": {"cell": {"a": 7.756, "b": 7.738, "c": 7.464, "alpha": 92.36, "beta": 89.78, "gamma": 121.93}, "sites": [["Rb", "2i", 0.21, 0.7208, 0.6772], ["Cu", "1a", 0, 0, 0], ["Cr", "2i", 0.3138, 0.5672, 0.1604], ["Cr", "2i", 0.2714, 0.226, 0.6278], ["O", "2i", 0.1494, 0.3426, 0.0793], ["O", "2i", 0.1311, 0.2987, 0.5496], ["O", "2i", 0.2074, 0.6409, 0.3011], ["O", "2i", 0.2215, 1.0014, 0.1202], ["O", "2i", 0.1548, 0.0589, 0.7831], ["O", "2i", 0.4143, 0.7278, 1.0035], ["O", "2i", 0.3362, 0.121, 0.4731], ["O", "2i", 0.5118, 0.5612, 0.2744], ["H", "2i", 0.2361, 0.0306, 0.2503], ["H", "2i", 0.3536, 0.1017, 0.0699]], "relaxed_in": "r²SCAN", "starting_structure": "a measured one from the Crystallography Open Database"}, "ground_state": {"method": "r²SCAN", "program": "dft", "energy_above_hull_meV_per_atom": 2, "magnetic_order": "ferromagnetic", "kind_of_order_is_decided_in_this_method": false}, "notes_on_the_results": {"notes": ["The conductivity isn't settled, since the calculation gives its phonons a mean width of 22.7% of their frequencies, counting none as over 100%, which is too wide for the method, whose limit is 8%. That width may be the method's error, since the crystal has stiff bonds, with phonons up to 3457 cm⁻¹, and where such bonds swing, as in a molecular ion, this method can overstate four-phonon scattering. Without four-phonon scattering, whose calculated rates are unsure once they are so high, the mean width would be 5.1%. The fitted force constants give no imaginary phonon.", "The solution itself came to 0.68 W/(m K), as a mean over directions. That and the figures below may be far off, and count as no values. In our tests, crystals that were too anharmonic mostly came out at 0.4 to 0.9 times their measured conductivities, but CuI at 4 times. The force constants were fitted to the forces in 142 randomly displaced supercells, with Born charges found by perturbation theory with PBEsol+U, on the crystal as relaxed in that, with a U of 2.8 eV on Cr and 7 eV on Cu.", "By direction, the solution came to 0.57 W/(m K) along a, 0.43 along b and 0.88 along c, and its principal values are 0.40, 0.73 and 0.93. The lowest lies 17° from b.", "The heat capacity is 1.97 MJ/(m³ K). In displacements as large as classical thermal motion's, the cubic forces are 17% of the harmonic ones. The strongest bonds set that figure, which says little of a loosely held atom. Over all the modes, most of which carry little heat, the phonons' widths are on average 22.7% of their frequencies, and would be 5.1% without four-phonon scattering. Four-phonon collisions make 49% of the scattering of those that carry the heat.", "Half of the heat is carried by phonons below 27 cm⁻¹, and nine tenths below 190, in a spectrum that reaches 3457 and whose widest gap runs from 1642 to 3287. Half is carried by free paths of over 2.9 nm, in modes that hold 0.62% of the heat capacity. Half is carried by phonons that are faster than 1.7 km/s, and half by those that live longer than 1.3 ps. These medians follow whichever modes still carry the heat, so more scattering can raise them. Those figures are of the mean over directions. In the worst one, half of the heat is carried by modes that hold 0.44% of the heat capacity, and the carriers' velocities have a median component that way of 1.1 km/s, and their lifetimes a median of 1.3 ps. In the best, those are 0.35%, 1.4 km/s and 1.3 ps.", "By frequency, in steps of 50 cm⁻¹ from zero, the shares of the heat are 76, 9, 3, 3, 1, 1, 0 and 2%, with 5% above 400. By branch, counted from the lowest at each wavevector, the first 6 carry 22, 31, 20, 2, 1 and 1%, and the other 75 together 22%.", "These are the 8 modes with the largest shares of the heat on this mesh of 245 wavevectors, each with its number of equivalent wavevectors, its frequency, speed and lifetime, and their joint share: branch 2 at q = (0, 0, 1/7), ×2, 11 cm⁻¹, 2.2 km/s, 7.7 ps, 3.5%; branch 2 at q = (1/7, 0, 0), ×2, 13 cm⁻¹, 2.1 km/s, 6.9 ps, 3.5%; branch 3 at q = (1/7, 0, 0), ×2, 25 cm⁻¹, 3.4 km/s, 2.4 ps, 3.2%; branch 2 at q = (1/7, 0, −1/7), ×2, 21 cm⁻¹, 2.4 km/s, 5.3 ps, 2.9%; branch 3 at q = (0, 0, 1/7), ×2, 26 cm⁻¹, 3.8 km/s, 1.9 ps, 2.7%; branch 2 at q = (1/7, 0, 1/7), ×2, 20 cm⁻¹, 2.6 km/s, 4.2 ps, 2.7%; branch 3 at q = (2/35, −1/5, 0), ×2, 25 cm⁻¹, 2.9 km/s, 2.0 ps, 2.5%; branch 1 at q = (0, 0, 1/7), ×2, 9 cm⁻¹, 1.6 km/s, 9.6 ps, 2.4%. The modes nearest Γ also stand for the longer waves that the mesh misses, so their shares, and those of the lowest frequencies, depend on the mesh. The four-phonon rates are sampled at random, so the lifetime and share of a mode that is scattered mostly that way can be far off.", "It would be 28% higher without four-phonon scattering, the same with one isotope of each element, and the same by relaxation times. Tunnelling between modes gives 80% of it, or 0.55 W/(m K), which is left out of the shares of the heat above. Our own correction for the longest sound waves, which phono3py's mesh samples poorly, gives 3% of the conductivity. In grains of 100 nm, whose walls scatter every phonon, it is 0.68 W/(m K), or 100% as much. That includes 0.55 W/(m K) of tunnelling, which was calculated again with the walls' scattering added to the modes' widths. Of the heat in those grains, tunnelling aside, half is carried below 28 cm⁻¹ and nine tenths below 199, and the lowest three branches carry 72%. With tunnelling, the conductivity within such a grain is 0.56 W/(m K) along a, 0.42 along b and 0.87 along c. Tunnelling isn't calculated again for the mean values without four-phonon scattering and with one isotope of each element, but is held at 0.55 W/(m K).", "By the fitted force constants, the lowest optical mode at Γ is 38 cm⁻¹, with 37% of its kinetic energy on O, 33% on Rb and 30% on Cr (17% on Cr1 and 12% on Cr2); and the lowest mode of the waves that double the cell, at q = (1/2, 0, 0), is 20 cm⁻¹, moving the atoms mostly along b, with 38% of its kinetic energy on O, 31% on Rb, 18% on Cr (11% on Cr2) and 12% on Cu. Under 40 cm⁻¹ the fit can be off by tens of cm⁻¹, and can hide a weak instability. A mode can be low because its atoms are heavy, so these shares needn't show which atom is held most loosely.", "At 300 K its phonons are strongly damped. Heat then also shifts their frequencies, which is left out, and can change the value by a third or more. The widths and the four-phonon share may be too high, and the conductivity too low, since the crystal has stiff bonds, with phonons up to 3457 cm⁻¹, and where such bonds swing, as in a molecular ion, this method can overstate four-phonon scattering. Hydrogen's zero-point motion is large, and its effect on the force constants is left out. In our test, r²SCAN gave LiH 1.5 times its measured conductivity, and NaH 3 times a pressed pellet's.", "In its harmonic spectrum, by frozen waves, a mode at Γ or on the zone's boundary is too soft, beside the calculation's noise, to be sure of its frequency or that it's real.", "The remaining notes are on the crystal's structure and ground state.", "The crystal's relaxation moved far from the starting structure.", "Its cell's a ends 7% longer than in the measured structure from which it began, which is beyond the usual error.", "The magnetic order is undecided, since the lowest states are too close to rank with confidence. The spins lie 7.5 Å or more apart and hardly couple, so they would be paramagnetic at all but the lowest temperatures.", "Without a U, the gap in r²SCAN of a compound with moments on an open d shell can be several times too narrow."]}, "run_times": {"this_property": ["Drawing of randomly displaced supercells: 5 s on 4 vCPUs (AMD EPYC).", "r²SCAN single point, 146 runs (spin-polarised): from 42 s (81 atoms, 2×2×2 k-mesh) to 8.7 min (135 atoms, 18 k-points) on 16 vCPUs, summing to 4.2 h.", "PBEsol+U single point, 3 runs (27 atoms, spin-polarised): from 12 s (3×3×3 k-mesh) to 54 s (120 k-points) on 16 vCPUs (Intel Xeon), summing to 79 s.", "PBEsol+U search for the lowest filling of the orbitals (27 atoms, 8 k-points, spin-polarised, light settings): 30 s on 4 vCPUs (Intel Xeon).", "PBEsol+U relaxation (27 atoms, 3×3×3 k-mesh, spin-polarised, 10 steps): 53 s on 16 vCPUs (Intel Xeon).", "PBEsol+U single point with band energies, 2 runs (27 atoms, 120 k-points, spin-polarised): 51 s (bands at 32 k-points) and 89 s (bands at 125 k-points) on 16 vCPUs (Intel Xeon).", "PBEsol+U DFPT permittivity and Born charges with their ground state (27 atoms, 48 k-points, further k-points of its own for the field's response, spin-polarised): 2.3 min on 16 vCPUs (Intel Xeon).", "phono3py and FourPhonon, phonon Boltzmann transport with three-phonon scattering and randomly sampled four-phonon processes, after a fit of force constants to given forces (27 atoms, 245 three-phonon q-points): 24 min on 16 vCPUs (AMD EPYC).", "Together these used 75 vCPU-hours."]}}